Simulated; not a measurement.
{"formula": "LaZrBi3", "space_group": "Pbcm", "property": "electric field gradients and quadrupole couplings", "method": {"name": "r²SCAN+rVV10", "program": "dft", "known_error": "In our tests on 74 crystals, 83 quadrupole couplings of various elements lay typically 10% from the measured ones, and within 25% four times in five, though small ones can be far off."}, "notes": ["The gradients are for atoms at rest. Vzz is the tensor's principal value of largest size. A coupling is the size of eQVzz/h, for the isotope's tabulated quadrupole moment Q (Stone, IAEA, INDC(NDS)-0833, 2021, and for Bi arXiv:2503.19488). A site's number counts its element's sites in the structure's order. The gradients are calculated with harder PAW data than usual, which can change the gradients at elements other than Bi by about a tenth.", "Spin–orbit coupling is left out, which can move the gradients at and beside Bi. In our tests it moved some heavy elements' by next to nothing, and Bi's in Bi₂Se₃ by over half."], "caution": "Some of these results are doubtful; see the notes after them.", "structure": {"cell": {"a": 13.969, "b": 6.637, "c": 6.543}, "sites": [["La", "4d", 0.1832, 0.013, 0.25], ["Zr", "4c", 0.5893, 0.25, 0], ["Bi", "4c", 0.9967, 0.25, 0], ["Bi", "4d", 0.2638, 0.5155, 0.25], ["Bi", "4d", 0.4213, 0.1197, 0.25]], "relaxed_in": "r²SCAN+rVV10", "starting_structure": "a calculated one from the Alexandria database"}, "values": {"sites": {"La": {"Vzz_1e21_V_per_m2": -4.91, "asymmetry": 0.3, "isotope": "139La", "quadrupole_coupling_size_MHz": 24.4, "highest_NQR_line_MHz": 5.19}, "Zr": {"Vzz_1e21_V_per_m2": -7.71, "asymmetry": 0.07, "isotope": "91Zr", "quadrupole_coupling_size_MHz": 32.8, "highest_NQR_line_MHz": 9.83}, "Bi1": {"Vzz_1e21_V_per_m2": -86.2, "asymmetry": 0.05, "Vzz_axis": "along a", "isotope": "209Bi", "quadrupole_coupling_size_MHz": 879, "highest_NQR_line_MHz": 147}, "Bi2": {"Vzz_1e21_V_per_m2": 44.1, "asymmetry": 0.14, "Vzz_axis": "at 86° to its shortest bond (to Zr)", "isotope": "209Bi", "quadrupole_coupling_size_MHz": 450, "highest_NQR_line_MHz": 74.9}, "Bi3": {"Vzz_1e21_V_per_m2": 28.9, "asymmetry": 0.72, "Vzz_axis": "at 54° to its shortest bond (to Zr)", "isotope": "209Bi", "quadrupole_coupling_size_MHz": 295, "highest_NQR_line_MHz": 47.0}}}, "ground_state": {"method": "r²SCAN+rVV10", "program": "dft", "energy_above_hull_meV_per_atom": 49, "magnetic_order": "none"}, "notes_on_the_results": {"notes": ["By Löwdin's projections, Bi1's p orbital along the axis of Vzz holds 1.36 electrons, and the two across it 0.99 each on average; Bi2's p orbital along the axis of Vzz holds 1.11 electrons, and the two across it 1.28 each on average; Bi3's p orbital along the axis of Vzz holds 1.09 electrons, and the two across it 1.20 each on average. These counts move charge from anions to cations, so they compare only between sites with like neighbours, and to about 0.03 electron. In our tests such counts followed large changes of a gradient, but not always those of about 10%.", "At La and Zr, a coarser mesh of k-points may change the gradient by up to a quarter, or by 0.04 × 10²¹ V/m² where it is small."]}, "run_times": {"this_property": ["r²SCAN+rVV10 single point with electric field gradients, 2 runs (20 atoms, 800 eV cutoff): 2.6 min (168 k-points) and 3.4 min (294 k-points) on 16 vCPUs (Intel Xeon).", "r²SCAN+rVV10 single point (20 atoms, 168 k-points): 66 s on 16 vCPUs (Intel Xeon).", "Together these used 1.9 vCPU-hours."]}}